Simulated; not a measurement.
{"formula": "Ba3Ta2O8", "space_group": "R-3m", "property": "surface energy and band edges", "of": {"face": "(0 1 -1 5)", "termination": "O, with 2 O at 0.22 Å beneath it as cut"}, "method": {"name": "r²SCAN on a slab, with HSE06 for the band edges that are marked so", "program": "dft", "known_error": "In our tests on ten faces, ionisation energies were on average 0.4 eV off in HSE06 and 0.8 in r²SCAN, and up to 1.1 and 1.7 too low (MgO), and seven faces' affinities 0.3 and 0.4 eV off on average, and up to 0.9 and 1.2; the surface energy is untested."}, "notes": ["The band edges are the crystal's own, and leave out the face's states in the gap.", "The slab is bare and stoichiometric. A learned potential (PET-OMat) chose its cut and starting positions, from which r²SCAN relaxed it, with its middle held. A reconstruction may have been missed.", "The values leave out spin–orbit coupling.", "The remaining notes are on the crystal's structure and ground state.", "In a wide-gap oxide of Ti, V, Nb, Ta, Mo or W, the gap in r²SCAN is typically 0 to 15% below the measured edge of absorption, by our tests."], "structure": {"cell": {"a": 6.073, "c": 21.344}, "sites": [["Ba", "3a", 0, 0, 0], ["Ba", "6c", 0, 0, 0.199], ["Ta", "6c", 0, 0, 0.4055], ["O", "6c", 0, 0, 0.3193], ["O", "18h", 0.1662, 0.8338, 0.5656]], "relaxed_in": "r²SCAN", "starting_structure": "a calculated one, made by putting other elements into a structure from the Materials Project or the Crystallography Open Database and relaxing it with the learned potential PET-OMat", "slab": {"atoms": 78, "thickness_A": 19.9, "surface_cell": {"a": 6.07, "b": 11.69, "gamma": 74.9}}}, "values": {"surface_energy_J_per_m2": 0.62, "ionisation_energy_eV": 6.53, "electron_affinity_eV": 1.31, "ionisation_energy_hse06_eV": 7.24, "electron_affinity_hse06_eV": 1.17, "gap_at_face_eV": 4.64, "filled_surface_states_above_valence_top_eV": 0.35, "empty_surface_states_below_conduction_bottom_eV": 0.23, "tensile_surface_stress_averaged_over_directions_N_per_m": 0.8, "outer_atoms_move_out_from_slab_middle_A": {"O": -0.14}}, "ground_state": {"method": "r²SCAN", "program": "dft", "energy_above_hull_meV_per_atom": 51, "magnetic_order": "none"}, "notes_on_the_results": {"notes": ["The cut breaks 17.5 Ba–O (2.57 to 3.12 Å) bonds per nm², besides 2.9 Ba–O (3.52 Å) contacts, for the two new faces together."]}, "run_times": {"this_property": ["The learned potential PET-OMat, first guess at the structure, which DFT may not use (13 atoms): 10 s on 4 vCPUs (AMD EPYC).", "The learned potential PET-OMat, screening and relaxations of candidate slabs, 3 runs (at most 128 atoms): from 2.7 min (1 face) to 12 min (14 faces) on 16 vCPUs, summing to 18 min.", "r²SCAN relaxation in a fixed cell, 2 runs (9 k-points, cell with vacuum): 22 s (26 atoms, 5 steps) and 2.6 min (52 atoms, 7 steps) on 4 vCPUs (Intel Xeon).", "r²SCAN relaxation in a fixed cell (78 atoms, 9 k-points, cell with vacuum, 7 steps): 49 s on 16 vCPUs (AMD EPYC).", "r²SCAN single point, 2 runs (8 k-points, cell with vacuum): 24 s (52 atoms) and 36 s (78 atoms) on 16 vCPUs (AMD EPYC).", "r²SCAN single point, 4 runs: from 6 s (13 atoms, 4×4×4 k-mesh) to 18 s (13 atoms, 72 k-points) on 4 vCPUs (AMD EPYC), summing to 47 s.", "r²SCAN single point with band energies, 3 runs (cell with vacuum): from 16 s (39 atoms, 16 k-points, bands at 7 k-points) to 77 s (78 atoms, 8 k-points, bands at 15 k-points) on 16 vCPUs (AMD EPYC), summing to 2.8 min.", "r²SCAN single point with band energies (13 atoms, 25 k-points, bands at 1 k-point): 5 s on 4 vCPUs (AMD EPYC).", "HSE06 single point with band energies (13 atoms, 25 k-points, bands at 2 k-points): 11 s on 16 vCPUs (AMD EPYC).", "r²SCAN single point, 3 runs (cell with vacuum): from 13 s (52 atoms, 4 k-points) to 33 s (65 atoms, 12 k-points) on 16 vCPUs (AMD EPYC), summing to 69 s.", "r²SCAN single point, 3 runs (cell with vacuum): from 12 s (26 atoms, 4 k-points) to 35 s (39 atoms, 4 k-points) on 4 vCPUs (AMD EPYC), summing to 78 s.", "HSE06 single point, 3 runs (4 k-points, cell with vacuum): from 14 s (26 atoms) to 64 s (52 atoms) on 16 vCPUs (AMD EPYC), summing to 1.9 min.", "r²SCAN relaxation in a fixed cell, 3 runs (9 k-points, cell with vacuum): from 15 s (39 atoms, 5 steps) to 73 s (65 atoms, 13 steps) on 16 vCPUs (AMD EPYC), summing to 2.0 min.", "r²SCAN single point with band energies (13 atoms, 36 k-points, bands at 1 k-point): 4 s on 4 vCPUs (AMD EPYC).", "Together these used 7.9 vCPU-hours.", "These runs were for 3 cuts of its faces together."]}}